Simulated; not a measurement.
{"formula": "Ca6Al3Si8N18", "space_group": "P1", "property": "band gap", "method": {"name": "HSE06, without phonons or spin–orbit coupling", "program": "dft", "known_error": "We have no test on such magnets, and in our tests on 44 magnetic insulators of 3d metals HSE06 missed the measured gap by 0.7 eV on average."}, "notes": ["The least direct gap is taken within one spin.", "HSE06's band edges were sought on its k-mesh, at points where the ground state's bands lie at or near their edges, and where its own levels pointed to a narrower gap. So a place that symmetry doesn't fix is usually taken from those bands, and is only rough.", "Coordinates of k are in the reciprocal axes of the conventional cell.", "The remaining notes are on the crystal's structure and ground state.", "r²SCAN can choose the wrong magnetic order, or give one to a crystal that really has none."], "caution": "The crystal's structure or ground state is in some doubt; see the notes after the results.", "structure": {"cell": {"a": 7.537, "b": 7.527, "c": 7.605, "alpha": 81.16, "beta": 79.62, "gamma": 79.94}, "sites": [["Ca", "1a", 0, 0, 0], ["Ca", "1a", 0.0239, 0.0493, 0.4222], ["Ca", "1a", 0.3139, 0.3403, 0.3359], ["Ca", "1a", 0.3457, 0.3354, 0.7507], ["Ca", "1a", 0.5603, 0.7244, 0.7174], ["Ca", "1a", 0.6826, 0.7178, 0.1008], ["Al", "1a", 0.6532, 0.3245, 0.0482], ["Al", "1a", 0.7014, 0.3943, 0.4296], ["Al", "1a", 0.9696, 0.6712, 0.3855], ["Si", "1a", 0.0312, 0.4064, 0.085], ["Si", "1a", 0.0531, 0.7217, 0.7547], ["Si", "1a", 0.2889, 0.6688, 0.0483], ["Si", "1a", 0.3545, 0.7431, 0.4181], ["Si", "1a", 0.3869, 0.0535, 0.0838], ["Si", "1a", 0.6313, 0.0072, 0.3756], ["Si", "1a", 0.7046, 0.0661, 0.7573], ["Si", "1a", 0.9396, 0.3681, 0.7118], ["N", "1a", 0.0212, 0.4925, 0.8528], ["N", "1a", 0.1122, 0.563, 0.1859], ["N", "1a", 0.1222, 0.2461, 0.5928], ["N", "1a", 0.1276, 0.7362, 0.5222], ["N", "1a", 0.1775, 0.1993, 0.1039], ["N", "1a", 0.2117, 0.7779, 0.8592], ["N", "1a", 0.3374, 0.8291, 0.1817], ["N", "1a", 0.4539, 0.9015, 0.4809], ["N", "1a", 0.4714, 0.5275, 0.4581], ["N", "1a", 0.4852, 0.5232, 0.9946], ["N", "1a", 0.4921, 0.0422, 0.869], ["N", "1a", 0.5406, 0.1364, 0.1908], ["N", "1a", 0.6897, 0.146, 0.5263], ["N", "1a", 0.7924, 0.2317, 0.8441], ["N", "1a", 0.8112, 0.3886, 0.1865], ["N", "1a", 0.8315, 0.8774, 0.2895], ["N", "1a", 0.8405, 0.5076, 0.5455], ["N", "1a", 0.8418, 0.8579, 0.7967]], "relaxed_in": "r²SCAN", "starting_structure": "a calculated one from the Materials Project"}, "values": {"band_gap_eV": 1.54, "gap_type": "indirect", "valence_top_at": "near k = (0.36, 0.32, 0.53)", "conduction_bottom_at": "zone-boundary point k = (0, 0, 0.5)", "least_direct_gap_eV": 1.58, "least_direct_gap_at": "near k = (0.24, 0.23, 0.5)", "sizes_of_the_largest_moments_within_atomic_spheres_μB": {"N": 0.46}}, "ground_state": {"method": "r²SCAN", "program": "dft", "energy_above_hull_meV_per_atom": 87, "band_gap_eV": 0.65, "magnetic_order": "ferromagnetic", "kind_of_order_is_decided_in_this_method": false}, "notes_on_the_results": {"notes": ["Both edges belong to the minority spin.", "The remaining notes are on the crystal's structure and ground state.", "The magnetic order is undecided, since the lowest states are too close to rank with confidence. The spins lie 7.5 Å or more apart and hardly couple, so they would be paramagnetic at all but the lowest temperatures.", "The gap depends on the order: in r²SCAN and on the same k-points, another state, with opposed spins and no net moment, has a gap that is 0.08 eV wider."]}, "run_times": {"this_property": ["HSE06 single point with band energies (35 atoms, 3×3×3 k-mesh, bands at 9 k-points, spin-polarised): 2.8 min on 16 vCPUs (AMD EPYC)."]}}